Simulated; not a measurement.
{"property": "charge levels of a point defect", "host": "Hf₀.₅Zr₀.₅O₂ in hafnia's polar orthorhombic form, with Hf and Zr in alternate (001) planes", "formula": "HfZrO4", "space_group": "Pc", "defect": "La on a site of Hf", "symbol": "La_Hf", "method": "The defects' values and the gaps are calculated by DFT, and not measured. The main ones are the hybrid HSE06's, with PBE0's and r²SCAN's beside them where those were obtained. The program is the DFT code, a plane-wave PAW code, at 420 eV, with one mean-value k-point in each supercell. In every functional the cell is held at r²SCAN's lattice, and the host's sites and the distances between them are r²SCAN's. At each charge r²SCAN relaxed many starts in the small cell (sites, bonds made or broken, spins and random moves), and the best of those in the main cell. HSE06 then relaxed the best few at the charges that might be stable, with further starts where a carrier might settle on one atom. PBE0, whose gap is wider, relaxed HSE06's lowest states again. Charged cells have Kumagai and Oba's correction (Phys. Rev. B 89, 195205), by our own code, with the static permittivity. Band edges are the perfect crystal's in the same functional, a hybrid's from a coarse mesh plus r²SCAN's change to a fine one, and they aren't shifted to the measured gap. As a check of the size, r²SCAN's lowest structures were relaxed again in the large cell. There is no spin–orbit coupling, dispersion term or vibrational energy. Each run's spin is collinear and fixed. Open shells with no net spin were tried only on dangling bonds in a covalent crystal, or where some moments had turned over by themselves. Holes on separate anions were mostly tried only with parallel spins, so their net spin is undecided.", "known_error": "Against 60 measured levels of pairs, most of them in Si and none a deep one in an oxide, this method's HSE06 missed by 0.09 eV on average and by at most 0.42, so close levels or spins may be in the wrong order, and 14 of the 60 came out metastable or at or beyond a band's edge. Against 18 measured binding energies HSE06 missed by 0.21 eV on average and by at most 0.74, nearly always binding too strongly. Other functionals' values weren't checked against measurements. Levels in wide-gap oxides and nitrides are probably less sure, since they move with the share of exact exchange. The large cell moved about 95% of r²SCAN's levels and bindings by 0.09 eV or less, though it tends to move a layered host's further. Searching 61 defects again, with three times the random moves, found a lower state in HSE06 for 5 of them, by 0.2 to 0.5 eV, and at 7 of 183 stable charges.", "definitions": "Each charge has the lowest sites, shape and spin that were found for it, so a level may join states on unlike sites. Levels are thermodynamic. Stable charges, structures and unlabelled values are HSE06's. A level at or just beyond an edge is of a localised state, and may lie inside the real gap, above all where HSE06's is too narrow. Another functional's values are for the same charges, from its own valence band, and may lie outside its own gap. They're left out where no such state was obtained in it, or its lowest isn't counted. A state isn't counted if a carrier has over 30% of its weight spread on the far half of the atoms, so shallow, hydrogen-like levels are missing, and such a donor or acceptor shows as charged across the gap. Nor is one in which the host breaks down at an extreme charge, by joining its anions with more holes than the parts bring or by further atoms leaving their sites, though most that have a milder charge's shape do count, as do most pairs with v_O at +2. Such states weren't searched in full. A state's energy is its cell's less the perfect cell's, with its electrons exchanged at the valence band's top and no reservoir for its atoms. Its nearest atoms are in Å from its middle. An atom's moment is the spin in its share of the cell, which can be a neighbour's dangling bond's. A small v is a vacancy.", "notes_with_values_in_HSE06_unless_they_name_another_method": ["At charges of +5 and above the search is much less sure in this polar host. In HSE06, like defects in polar HfO₂ and Hf₀.₅Zr₀.₅O₂ differed there by up to 2 eV.", "Some of these results are doubtful; see the notes after them."], "band_gap_eV": {"HSE06": 5.58, "PBE0": 6.35, "r2SCAN": 4.47}, "stable_charges_in_HSE06": [2, 1, 0, -1], "charge_transition_levels": [{"transition": "(+2/+1)", "above_valence_band_eV": {"HSE06": 0.4, "PBE0": 0.77, "r2SCAN": -0.23, "r2SCAN_in_the_large_cell": -0.2}, "below_conduction_band_in_HSE06_eV": 5.19}, {"transition": "(+1/0)", "above_valence_band_eV": {"HSE06": 0.6, "PBE0": 0.98, "r2SCAN": 0.01, "r2SCAN_in_the_large_cell": 0.01}, "below_conduction_band_in_HSE06_eV": 4.99}, {"transition": "(0/-1)", "above_valence_band_eV": {"HSE06": 0.73, "PBE0": 1.11, "r2SCAN": 0.15, "r2SCAN_in_the_large_cell": 0.17}, "below_conduction_band_in_HSE06_eV": 4.85}], "states": [{"method": "HSE06", "charge": 2, "stable_for_fermi_levels_eV": [0.0, 0.4], "net_spin_μB": 3, "structure": "One La lies on a 7-fold site of Hf, with 8 O at 2.29 to 2.95 Å. Its largest moments, in μB, are 0.62 on O, 0.53 on O, 0.52 on O, 0.44 on O, 0.40 on O and 0.34 on O.", "energy_eV": {"HSE06": 9470.068}, "of_which_Kumagai_Oba_correction_eV": 0.208, "nearest_atoms": ["La 0.00 0.00 0.00", "O -1.40 -1.20 1.35", "O -0.84 2.02 -0.76", "O 1.24 -1.54 -1.33", "O -1.62 -1.19 -1.33", "O 1.33 -1.50 1.34", "O 0.89 1.11 1.97", "O 2.11 1.01 -0.83", "O -1.88 1.49 1.72", "O 3.08 1.56 1.79", "O -1.50 3.94 -1.22", "O 4.34 1.54 -0.70"], "next_state_found": {"method": "HSE06", "higher_by_eV": {"HSE06": 0.06}, "net_spin_μB": 3, "structure": "One La lies on a 7-fold site of Hf, with 8 O at 2.28 to 2.95 Å. Its largest moments, in μB, are 0.70 on O, 0.61 on O, 0.54 on O, 0.39 on O, 0.34 on O and 0.23 on O."}}, {"method": "HSE06", "charge": 1, "stable_for_fermi_levels_eV": [0.4, 0.6], "net_spin_μB": 2, "structure": "One La lies on a 7-fold site of Hf, with 8 O at 2.29 to 3.04 Å. Its largest moments, in μB, are 0.61 on O, 0.53 on O, 0.39 on O and 0.34 on O.", "energy_eV": {"HSE06": 9470.464}, "of_which_Kumagai_Oba_correction_eV": 0.035, "nearest_atoms": ["La 0.00 0.00 0.00", "O -1.42 -1.21 1.33", "O -0.84 2.02 -0.77", "O 0.66 0.96 2.04", "O 1.24 -1.54 -1.34", "O 1.36 -1.49 1.32", "O -1.62 -1.19 -1.35", "O 2.14 0.99 -0.80", "O -1.50 3.94 -1.25", "O 4.38 1.53 -0.74"], "next_state_found": {"method": "HSE06", "higher_by_eV": {"HSE06": 0.19}, "net_spin_μB": 2, "structure": "One La lies on a 7-fold site of Hf, with 8 O at 2.21 to 3.02 Å. Its largest moments, in μB, are 0.79 on O, 0.53 on O and 0.43 on O."}}, {"method": "HSE06", "charge": 0, "stable_for_fermi_levels_eV": [0.6, 0.73], "net_spin_μB": 1, "structure": "One La lies on a 7-fold site of Hf, with 8 O at 2.22 to 3.04 Å. Its largest moments, in μB, are 0.56 on O and 0.40 on O.", "energy_eV": {"HSE06": 9471.062}, "of_which_Kumagai_Oba_correction_eV": 0, "nearest_atoms": ["La 0.00 0.00 0.00", "O -0.89 1.84 -0.86", "O -1.43 -1.20 1.34", "O 0.67 0.98 2.05", "O 1.25 -1.53 -1.36", "O -1.64 -1.19 -1.35", "O 1.38 -1.50 1.34", "O 2.15 1.01 -0.81", "O 4.37 1.56 -0.75"], "next_state_found": {"method": "HSE06", "higher_by_eV": {"HSE06": 0.21}, "net_spin_μB": 1, "structure": "One La lies on a 7-fold site of Hf, with 8 O at 2.23 to 2.88 Å. Its largest moments, in μB, are 0.52 on O and 0.41 on O."}}, {"method": "HSE06", "charge": -1, "stable_for_fermi_levels_eV": [0.73, 5.58], "net_spin_μB": 0, "structure": "One La lies on a 7-fold site of Hf, with 8 O at 2.23 to 2.98 Å.", "energy_eV": {"HSE06": 9471.793}, "of_which_Kumagai_Oba_correction_eV": 0.077, "nearest_atoms": ["La 0.00 0.00 0.00", "O -0.89 1.83 -0.91", "O -1.41 -1.22 1.35", "O 1.96 1.02 -0.88", "O 0.70 0.96 2.07", "O 1.25 -1.56 -1.37", "O -1.62 -1.21 -1.37", "O 1.41 -1.51 1.33"]}], "search": {"charges_tried": [-7, -6, -5, -4, -3, -2, -1, 0, 1, 2], "r2SCAN_relaxations_in_the_small_cell": 648, "r2SCAN_relaxations_in_the_main_cell": 58, "HSE06_relaxations": 33}, "host_crystal": {"lattice": "relaxed in r²SCAN", "primitive_cell_Å": ["0.0000 5.0513 0.0000", "-0.0078 0.0000 5.0786", "5.2656 0.0000 -0.0080"], "atoms_Å": ["Hf 0.1747 1.1744 0.0010", "Zr 5.1052 3.8692 2.5347", "Zr 2.4724 1.1821 2.5387", "Hf 2.8075 3.8769 -0.0031", "O 0.6838 2.1651 1.8207", "O 4.5383 2.8609 4.3656", "O 1.9054 2.1904 4.3696", "O 3.3166 2.8862 1.8166", "O 1.2180 4.8622 3.8199", "O 4.0558 0.1906 1.2611", "O 1.4230 4.8608 1.2651", "O 3.8508 0.1891 3.8159"], "static_permittivity_in_r2SCAN_xx_yy_zz": [20.5, 25.8, 24.5], "supercells": {"small": {"atoms": 96, "nearest_image_Å": 10.5}, "main": {"atoms": 144, "nearest_image_Å": 12.5, "matrix": [[-2, 1, -1], [1, -2, -1], [-1, -2, 1]], "k_point": [0.188, 0.187, -0.25]}, "large": {"atoms": 312, "nearest_image_Å": 16}}}, "notes_on_the_results": {"notes_with_values_in_HSE06_unless_they_name_another_method": ["La_Hf(+2) has another spin within 0.1 eV, so its spin is undecided.", "As the cell gives it, La_Hf would also take the charge -3 and -5 within 0.5 eV of the conduction band. That isn't counted, as those electrons may be the host's own, and so may those of any level as near to that band.", "La_Hf(+1) has a state in which atoms of the host have joined or left their sites to take the further holes, which isn't counted. It would lie under the less positive charges for a Fermi level below 0.93 eV. The state that is given lies 0.53 eV above it.", "La_Hf(+2) has a state in which atoms of the host have joined or left their sites to take the further holes, which isn't counted. It would lie under the less positive charges for a Fermi level below 0.77 eV. The state that is given lies 0.60 eV above it.", "In HSE06 the host traps a hole by itself, 0.34 eV from the band's edge, so a further one that a defect holds no more than 0.05 eV deeper isn't counted."]}, "run_times": ["search of many r²SCAN relaxations, four at a time, in the small cell, 10 runs (96 atoms): 1,696 to 5,083 s each on 16 vCPUs (AMD EPYC).", "r²SCAN relaxation, in the main cell, 59 runs: 68 to 752 s each on 8 vCPUs (AMD EPYC).", "HSE06 band edges, in the primitive cell (12 atoms): 27 s on 32 vCPUs (AMD EPYC).", "r²SCAN band edges, in the primitive cell, 2 runs (12 atoms): 9 to 48 s each on 32 vCPUs (AMD EPYC).", "HSE06 relaxation, in the main cell, 34 runs: 7 to 39 s each on one H100.", "r²SCAN relaxation, in the large cell: 78 s on 32 vCPUs (AMD EPYC).", "r²SCAN relaxation, in the large cell, 10 runs: 6 to 27 s each on one H100.", "PBE0 relaxation, in the main cell, 11 runs: 6 to 12 s each on one H100.", "PBE0 band edges, in the primitive cell (12 atoms): 24 s on 32 vCPUs (AMD EPYC)."]}